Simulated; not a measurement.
{"formula": "CuHg2BSe4", "space_group": "I-4", "property": "lattice thermal conductivity", "of": {"temperature_K": 600}, "method": {"name": "the phonons' Boltzmann equation with three-phonon, four-phonon and isotope scattering but none by electrons, and wave-like tunnelling between branches, on forces from r²SCAN", "program": "The DFT code, phono3py 4.13 and FourPhonon 1.3, with our own scripts for the force constants", "known_error": "In our tests near 300 K, some in PBEsol, crystals that were too anharmonic for this method or had imaginary modes came out at 0.3 to 4 times the measured value."}, "notes": ["The crystal is taken as perfectly ordered, and any mixing of its elements on one kind of site, as in a solid solution, would usually lower the conductivity, and greatly if their masses differ widely.", "In r²SCAN the crystal has no gap, or one of under 0.1 eV. Heat that electrons carry, which is most of a good metal's, is left out, and so is their scattering of phonons. In our test, InAs, InSb and black phosphorus, whose calculated gaps are under 0.1 eV, came within 13% of their measured conductivities. Cu, TiC and θ-TaN came within 15% of the lattice's part in published calculations that have that scattering, but W was 4 times as high. Al was about 2 to 3.5 times as high as published even without it. TiN, HfN, TaC and NbC, which were checked for their high values, were 4 to 9 times as high as published lattice parts.", "An element's sites are numbered in the order in which the structure lists them.", "The supercells' electrons are smeared by 0.2 eV, which weakens any anomaly that comes from the Fermi surface.", "Wavevectors q are in the reciprocal axes of the conventional cell.", "The values leave out spin–orbit coupling.", "The remaining notes are on the crystal's structure and ground state.", "r²SCAN puts Cu's and Ag's filled d levels too high, so such a compound's gap is typically 0.6 to 1.1 eV too narrow, and can close."], "caution": "Some of these results are doubtful; see the notes after them.", "structure": {"cell": {"a": 5.775, "c": 10.766}, "sites": [["Cu", "2a", 0, 0, 0], ["Hg", "2b", 0, 0, 0.5], ["Hg", "2c", 0, 0.5, 0.25], ["B", "2d", 0, 0.5, 0.75], ["Se", "8g", 0.1837, 0.2766, 0.8656]], "relaxed_in": "r²SCAN", "starting_structure": "a calculated one from the Alexandria database"}, "values": {"conductivity_W_per_m_K": null}, "ground_state": {"method": "r²SCAN", "program": "dft", "energy_above_hull_meV_per_atom": 38, "magnetic_order": "none"}, "notes_on_the_results": {"notes": ["The conductivity isn't settled, since in displacements as large as thermal motion's at 600 K the cubic forces are 31.3% of the harmonic ones, and we trust force constants of the lattice at rest only up to 30%. The fitted force constants give no imaginary phonon.", "Its phonons' widths are on average 10.9% of their frequencies, where we trust this perturbation theory only up to 8%. Without four-phonon scattering, whose calculated rates are unsure once they are so high, the mean width would be 6.8%. The solution itself came to 0.39 W/(m K), as a mean over directions. That and the figures below may be far off, and count as no values. In our tests, crystals that were too anharmonic mostly came out at 0.4 to 0.9 times their measured conductivities, but CuI at 4 times. The force constants were fitted to the forces in 178 randomly displaced supercells, without the long-range forces of Born charges, which need a gap.", "By direction, the solution came to 0.40 W/(m K) in the plane of a and b, and 0.36 along c.", "The heat capacity is 1.80 MJ/(m³ K). In displacements as large as classical thermal motion's, the cubic forces are 31% of the harmonic ones. The strongest bonds set that figure, which says little of a loosely held atom. Over all the modes, most of which carry little heat, the phonons' widths are on average 10.9% of their frequencies, and would be 6.8% without four-phonon scattering. Four-phonon collisions make 36% of the scattering of those that carry the heat.", "Half of the heat is carried by phonons below 19 cm⁻¹, and nine tenths below 97, in a spectrum that reaches 547 and whose widest gap runs from 232 to 505. Half is carried by free paths of over 7.3 nm, in modes that hold 0.32% of the heat capacity. Half is carried by phonons that are faster than 1.4 km/s, and half by those that live longer than 4.8 ps. These medians follow whichever modes still carry the heat, so more scattering can raise them.", "By frequency, in steps of 20 cm⁻¹ from zero, the shares of the heat are 51, 18, 13, 4, 5, 3 and 2%, with 5% above 140. By branch, counted from the lowest at each wavevector, the first 6 carry 27, 27, 9, 5, 8 and 6%, and the other 18 together 19%.", "These are the 8 modes with the largest shares of the heat on this mesh of 1,210 wavevectors, each with its number of equivalent wavevectors, its frequency, speed and lifetime, and their joint share: branch 2 at q = (1/11, 0, 0), ×4, 11 cm⁻¹, 2.0 km/s, 32 ps, 7.7%; branch 1 at q = (1/11, 0, 1/5), ×8, 11 cm⁻¹, 1.3 km/s, 26 ps, 4.6%; branch 1 at q = (1/11, 1/11, 0), ×4, 11 cm⁻¹, 1.4 km/s, 42 ps, 4.3%; branch 1 at q = (1/11, 0, 0), ×4, 10 cm⁻¹, 1.8 km/s, 21 ps, 4.2%; branch 2 at q = (0, 0, 1/5), ×2, 13 cm⁻¹, 1.9 km/s, 31 ps, 3.9%; branch 1 at q = (0, 0, 1/5), ×2, 13 cm⁻¹, 1.9 km/s, 31 ps, 3.9%; branch 2 at q = (1/11, 0, 1/5), ×8, 16 cm⁻¹, 1.8 km/s, 10 ps, 3.7%; branch 3 at q = (1/11, 0, 0), ×4, 19 cm⁻¹, 3.4 km/s, 4.8 ps, 3.3%. The modes nearest Γ also stand for the longer waves that the mesh misses, so their shares, and those of the lowest frequencies, depend on the mesh. The four-phonon rates are sampled at random, so the lifetime and share of a mode that is scattered mostly that way can be far off.", "It would be 58% higher without four-phonon scattering, 1% higher with one isotope of each element, and the same by relaxation times, which treat every collision as resisting the flow. Tunnelling between modes gives 42% of it, or 0.16 W/(m K), which is left out of the shares of the heat above. Our own correction for the longest sound waves, which phono3py's mesh samples poorly, gives 10% of the conductivity. In grains of 100 nm, whose walls scatter every phonon, it is 0.35 W/(m K), or 90% as much. Of the heat in those grains, tunnelling aside, half is carried below 26 cm⁻¹ and nine tenths below 109, and the lowest three branches carry 55%. With the bulk crystal's tunnelling, the conductivity within such a grain is 0.37 W/(m K) along a, 0.37 along b and 0.31 along c. Tunnelling isn't calculated again for the mean values without four-phonon scattering, with one isotope of each element and in grains, but is held at 0.16 W/(m K).", "By the fitted force constants, the lowest optical mode at Γ is 27 cm⁻¹, moving the atoms mostly perpendicular to c, with 76% of its kinetic energy on Hg (44% on Hg2 and 32% on Hg1) and 19% on Se; and the lowest mode of the waves that double the cell, at the zone-boundary point q = (0, 0, 1), is 22 cm⁻¹, moving the atoms mostly perpendicular to c, with 83% of its kinetic energy on Hg (47% on Hg2 and 36% on Hg1) and 17% on Se. Under 40 cm⁻¹ the fit can be off by tens of cm⁻¹, and can hide a weak instability.", "At 600 K its phonons are strongly damped. Heat then also shifts their frequencies, which is left out, and can change the value by a third or more.", "A separate calculation of its harmonic spectrum, by frozen waves, found no imaginary mode at its own wavevectors."]}, "run_times": {"this_property": ["Drawing of randomly displaced supercells: 1 s on 4 vCPUs (Intel Xeon).", "r²SCAN single point, 182 runs: from 15 s (24 atoms, 32 k-points) to 1.7 min (40 atoms, 60 k-points) on 16 vCPUs (AMD EPYC), summing to 98 min.", "phono3py and FourPhonon, phonon Boltzmann transport with three-phonon scattering and randomly sampled four-phonon processes, after a fit of force constants to given forces (8 atoms, 1,210 three-phonon q-points): 2.0 min on 16 vCPUs (AMD EPYC).", "Together these used 27 vCPU-hours."]}}